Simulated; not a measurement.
{"formula": "Ba3NiSb2O9", "space_group": "P-3m1", "property": "refractive index and optical absorption", "method": {"name": "r²SCAN+U by independent particles, moved to HSE06's gap, without excitons, local fields, phonons or spin–orbit coupling", "program": "dft", "known_error": "We have no test on magnets, and in our tests on 54 other crystals with direct gaps over 1.2 eV, it missed the refractive index measured below the gap by 3% on average."}, "notes": ["In a magnet one shift for all transitions is crude, and those within an ion's own shell, which colour many such crystals, are missing. If p, d or f levels of Sb form a band edge, spin–orbit coupling mixes them, which can brighten a weak or forbidden transition, though not one that parity forbids, and can shrink the spread between polarisations.", "The onsets share the error of HSE06's gap. In our tests on 44 magnetic insulators of 3d metals, HSE06 missed the measured gap, mostly an edge of absorption, by 0.7 eV on average, and was usually too wide.", "The remaining notes are on the crystal's structure and ground state.", "In our tests on oxides of divalent Mn or Ni, the gap in r²SCAN with a U was mostly too narrow, by up to 1.8 eV.", "r²SCAN+U can choose the wrong magnetic order, or give one to a crystal that really has none."], "caution": "Some of these results are doubtful; see the notes after them.", "structure": {"cell": {"a": 5.762, "c": 7.093}, "sites": [["Ba", "1a", 0, 0, 0], ["Ba", "2d", "1/3", "2/3", 0.345], ["Ni", "1b", 0, 0, 0.5], ["Sb", "2d", "1/3", "2/3", 0.8274], ["O", "3e", 0.5, 0, 0], ["O", "6i", 0.1703, 0.8297, 0.6766]], "relaxed_in": "r²SCAN+U (U = 2.4 eV on Ni)", "starting_structure": "a calculated one from the Alexandria database"}, "values": {"refractive_index_at_long_wavelengths": 2.05, "electronic_permittivity": 4.21, "refractive_index_at_589_nm": 2.13, "refractive_index_at_589_nm_by_polarisation": {"across c": 2.12, "along c": 2.15}, "birefringence_at_long_wavelengths": 0.02, "birefringence_at_589_nm": 0.027, "abbe_number": null, "onset_of_direct_absorption_at_1_per_μm_eV": 2.64, "onset_above_band_gap_eV": 0.56, "onset_of_direct_absorption_at_10_per_μm_eV": 4.25, "direct_absorption_at_589_nm_per_μm": 0, "efficiency_of_an_ideal_solar_cell_0.5_μm_thick_by_direct_absorption_percent": 10.5}, "ground_state": {"method": "r²SCAN+U", "program": "dft", "energy_above_hull_meV_per_atom": 0, "magnetic_order": "antiferromagnetic"}, "notes_on_the_results": {"notes": ["Every transition is moved up by 0.84 eV, which makes the least direct gap 2.15 eV, as in HSE06. The band gap in HSE06 is 2.08 eV, and without phonons nothing is absorbed between the two.", "The transition across r²SCAN+U's least direct gap is forbidden or nearly so: its Kane energy 2|p|²/m is under 0.01 eV. The first transition at that point whose mean Kane energy is 1 eV or more lies 0.52 eV higher.", "Direct absorption that is under 1 per μm, but can still matter in a thick piece, begins at the least direct gap of 2.15 eV.", "Some polarisation reaches 1 per μm at 2.42 eV, and at 2.66 eV all of them do, a spread of 0.24 eV. By axis, it is first reached at 2.43 eV across c and 2.66 eV along c.", "Up to 9 eV, the mean ε₂, smoothed by 0.1 eV, has a peak of 1.6 at 5.3 eV.", "The mean index rises by 0.0741 from 656 to 486 nm, for an Abbe number of 15.3, which doesn't count, since the crystal absorbs at or near those wavelengths.", "Sunlight (AM1.5G) offers 12.8 mA/cm² above the band gap of 2.08 eV, of which a film 500 nm thick on a mirror, with no reflection at its front, absorbs 6.4 by direct transitions. With only the radiative loss of a perfect absorber with that gap, a film's efficiency would be 10.5%.", "The order of its spins splits polarisations that the given structure makes alike, so the spread of the onsets is unsure, and the birefringence may owe something to that order.", "The remaining notes are on the crystal's structure and ground state.", "A non-collinear magnetic order, of which none was calculated, is likely to be lower."]}, "run_times": {"this_property": ["HSE06 single point with band energies (30 atoms, 30 k-points, bands at 5 k-points, spin-polarised): 1.7 min on 16 vCPUs (AMD EPYC).", "r²SCAN+U single point with independent-particle optics (30 atoms, 144 k-points, 260 bands, k·p interpolation between the k-points, spin-polarised): 2.8 min on 16 vCPUs (AMD EPYC).", "r²SCAN+U single point with independent-particle optics (30 atoms, 144 k-points, 1 k-point for the optics, 79 empty bands, spin-polarised): 67 s on 16 vCPUs (AMD EPYC).", "Together these used 89 vCPU-minutes."]}}